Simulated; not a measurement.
{"formula": "CaGe(PO4)2", "space_group": "C2/c", "property": "surface energy and band edges", "of": {"face": "(1 0 0)", "termination": "half a plane of Ca, with O at 0.62 Å beneath it as cut"}, "method": {"name": "r²SCAN on a slab, with HSE06 for the band edges that are marked so", "program": "dft", "known_error": "In our tests on ten faces, ionisation energies were on average 0.4 eV off in HSE06 and 0.8 in r²SCAN, and up to 1.1 and 1.7 too low (MgO), and seven faces' affinities 0.3 and 0.4 eV off on average, and up to 0.9 and 1.2; the surface energy is untested."}, "notes": ["The cut leaves half of one plane on each side, and a face that ends in a whole plane can have very different values.", "The cut breaks 20.2 Ca–O (2.45 to 2.60 Å) bonds per nm², for the two new faces together.", "The slab is bare and stoichiometric. A learned potential (PET-OMat) chose its cut and starting positions, from which r²SCAN relaxed it, with its middle held. A reconstruction may have been missed.", "The remaining notes are on the crystal's structure and ground state.", "The gap in r²SCAN is typically 20 to 30% too narrow, by our tests."], "structure": {"cell": {"a": 15.698, "b": 5.082, "c": 7.781, "beta": 116.88}, "sites": [["Ca", "4e", 0, 0.6701, 0.25], ["Ge", "4c", 0.25, 0.25, 0], ["P", "8f", 0.1423, 0.2364, 0.256], ["O", "8f", 0.0444, 0.2777, 0.0925], ["O", "8f", 0.1432, 0.0296, 0.8577], ["O", "8f", 0.1611, 0.4659, 0.4027], ["O", "8f", 0.2258, 0.2289, 0.2067]], "relaxed_in": "r²SCAN", "starting_structure": "a measured one from the Crystallography Open Database", "slab": {"atoms": 72, "thickness_A": 21.0, "surface_cell": {"a": 5.08, "b": 7.78, "gamma": 90.0}}}, "values": {"surface_energy_J_per_m2": 0.89, "ionisation_energy_eV": 5.13, "electron_affinity_eV": -0.1, "ionisation_energy_hse06_eV": 5.95, "electron_affinity_hse06_eV": -0.49, "tensile_surface_stress_averaged_over_directions_N_per_m": -1.0, "outer_atoms_move_out_from_slab_middle_A": {"Ca": -0.34}}, "ground_state": {"method": "r²SCAN", "program": "dft", "energy_above_hull_meV_per_atom": 0, "magnetic_order": "none"}, "notes_on_the_results": {"notes": ["The slab's lowest empty level lies 0.7 eV below the crystal's conduction band. It isn't counted as a state of the face, since it is bound by under 0.7 eV, if at all, and so probably spreads into the vacuum."]}, "run_times": {"this_property": ["The learned potential PET-OMat, first guess at the structure, which DFT may not use (24 atoms): 12 s on 4 vCPUs (AMD EPYC).", "The learned potential PET-OMat, screening and relaxations of candidate slabs, 3 runs (at most 128 atoms): from 2.6 min (1 face) to 15 min (14 faces) on 16 vCPUs, summing to 22 min.", "r²SCAN relaxation in a fixed cell (96 atoms, 4 k-points, cell with vacuum, 6 steps): 38 s on 16 vCPUs (AMD EPYC).", "r²SCAN relaxation in a fixed cell (96 atoms, 4 k-points, cell with vacuum, 7 steps): 5 s on one H100 GPU.", "r²SCAN single point, 5 runs: from 11 s (24 atoms, 54 k-points) to 2.9 min (96 atoms, 6 k-points, cell with vacuum) on 4 vCPUs, summing to 5.6 min.", "r²SCAN relaxation in a fixed cell, 4 runs (cell with vacuum): from 28 s (48 atoms, 12 k-points, 5 steps) to 1.8 min (144 atoms, 4 k-points, 8 steps) on 16 vCPUs (AMD EPYC), summing to 4.7 min.", "r²SCAN single point, 8 runs (cell with vacuum): from 12 s (48 atoms, 6 k-points) to 1.8 min (144 atoms, 6 k-points) on 16 vCPUs (AMD EPYC), summing to 6.4 min.", "r²SCAN single point with band energies, 3 runs (cell with vacuum): from 60 s (72 atoms, 12 k-points, bands at 29 k-points) to 3.2 min (144 atoms, 6 k-points, bands at 17 k-points) on 16 vCPUs (AMD EPYC), summing to 6.7 min.", "r²SCAN single point with band energies, 2 runs (24 atoms, bands at 1 k-point): 12 s (30 k-points) and 13 s (36 k-points) on 4 vCPUs (AMD EPYC).", "HSE06 single point with band energies (24 atoms, 30 k-points, bands at 1 k-point): 17 s on 16 vCPUs (AMD EPYC).", "HSE06 single point, 3 runs (cell with vacuum): from 50 s (48 atoms, 6 k-points) to 2.9 min (96 atoms, 4 k-points) on 16 vCPUs (AMD EPYC), summing to 6.1 min.", "Together these used 13 vCPU-hours and 5 s of an H100.", "These runs were for 3 cuts of its faces together."]}}